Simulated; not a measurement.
{"formula": "HfC", "space_group": "Fm-3m", "property": "the elastic constants, and the bulk, shear and Young's moduli", "method": {"name": "small strains, starting from the crystal as relaxed in r²SCAN+D3", "program": "our DFT code", "run_in": "r²SCAN+D3", "as_run": ["Our DFT code strained the relaxed crystal, in r²SCAN+D3."], "in_general": "The cell is strained slightly along each independent direction, its atoms are relaxed, and the elastic constants are read from the stresses, in the ground state's own method and magnetic order. The moduli are Hill's means for a dense polycrystal at 0 K. They say how a perfect crystal gives at first, and nothing of when it yields or breaks. Our DFT code, VASP or ABINIT gives the forces and stresses, and our own scripts fit the constants to them. Outside our DFT code they also relax the atoms, and they correct VASP's stress for its cutoff."}, "notes": ["Our DFT code strained the relaxed crystal, in r²SCAN+D3."], "structure": {"cell": {"a": 4.627}, "sites": [["Hf", "4a", 0, 0, 0], ["C", "4b", 0.5, 0.5, 0.5]], "relaxed_in": "r²SCAN+D3", "starting_structure": "a calculated one from the Materials Project"}, "values": {"bulk_modulus_in_GPa": 250, "shear_modulus_in_GPa": 199, "Young's_modulus_in_GPa": 472}, "notes_on_the_results": {"notes": ["Elastic constants in GPa (atoms relaxed under strains of about 2%): C₁₁ = 535, C₁₂ = 108, C₄₄ = 190.", "A polycrystal, by Hill's mean: bulk modulus 250 GPa, shear modulus 199 GPa, Young's modulus 472 GPa, Poisson's ratio 0.19."]}, "run_times": {"this_calculation": ["Our DFT code, r²SCAN+D3 relaxation in a fixed cell for the elastic constants, 2 runs (2 atoms, 25×25×25 k-mesh, 1 step): 19 to 22 s each on 16 vCPUs (Intel Xeon)."]}}